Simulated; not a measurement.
{"formula": "La3S4", "space_group": "I-43d", "property": "relaxed structure and ground state", "method": {"name": "LDA", "program": "dft", "in_general": "The crystal is relaxed with density functional theory in a plane-wave PAW code, using LDA, the local density approximation, with spin. DFT starts from a learned potential's guess (PET-MAD or PET-OMat) where that lies near the starting structure, and from the starting structure too where the guess goes far. A few collinear magnetic orders are tried wherever a moment survives, and the relaxation keeps the starting symmetry unless such an order lowers it. All this is at 0 K, for perfectly ordered crystals, without zero-point energy, spin–orbit coupling, a Hubbard U or long-range dispersion forces.", "caveats": ["Its PAW files were made for PBE, and in tests two programs' LDA formation energies typically differed by 0.01 eV per atom, and by 0.02 in oxides."]}, "values": {"volume_Å3_per_atom": 22.3, "density_g_per_cm3": 5.8, "formation_energy_eV_per_atom": -2.292, "band_gap_eV": 0.0, "magnetic_order": "none"}, "structure": {"cell": {"a": 8.548}, "sites": [["La", "12a", 0.375, 0, 0.25], ["S", "16c", 0.0771, 0.0771, 0.0771]], "relaxed_in": "LDA", "starting_structure": "a measured one from the Crystallography Open Database", "before_relaxation": {"space_group": "I-43d", "cell": {"a": 8.73}, "sites": [["La", "12a", 0.375, 0, 0.25], ["S", "16c", 0.075, 0.075, 0.075]]}}, "measured": ["Measured at an unlisted temperature: a = 8.730 Å (Bulletin de la Societe Chimique de France, page 30, 1969; COD 1539565). The relaxed volume is 6.1% smaller. In the measured cell, the relaxed fractional coordinates put every atom within 0.04 Å of its measured place."], "notes_on_the_results": {"notes": ["Relaxed La₃S₄: space group I-43d, 14 atoms in the primitive cell, 22.30 Å³ per atom, 5.80 g/cm³", "Neighbours: La has 8 S (4 at 2.90 and 4 at 3.02 Å). S has 6 La (3 at 2.90 and 3 at 3.02 Å). The shortest La–La distance is 4.00 Å.", "Formation energy: −2.292 eV per atom, from double hcp La (space group P6_3/mmc) and orthorhombic S₈ (space group Fddd).", "Magnetism: no moments. No lower state came from starting with parallel or opposed spins.", "Band gap (LDA): none, so it is a metal. The density of states at the Fermi level, averaged over about 0.1 eV, is 0.87 per eV per atom."]}, "run_times": {"this_calculation": ["LDA single point, 10 runs (14 atoms): from 8 s (5×5×5 k-mesh, light settings) to 28 s (5×5×5 k-mesh, spin-polarised, light settings) on 4 vCPUs (Intel Xeon), summing to 2.5 min.", "LDA single point, 2 runs (28 atoms, spin-polarised, light settings): 15 s (54 k-points) and 21 s (64 k-points) on 16 vCPUs (AMD EPYC).", "LDA relaxation (14 atoms, 5×5×5 k-mesh, 5 steps): 19 s on 4 vCPUs (Intel Xeon).", "LDA single point with band energies (14 atoms, 6×6×6 k-mesh, bands at 47 k-points): 26 s on 4 vCPUs (AMD EPYC).", "Together these used 23 vCPU-minutes."]}}